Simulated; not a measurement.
{"formula": "Ca2PdRuO6", "space_group": "C2/m", "property": "relaxed structure and formation energy", "method": {"name": "r²SCAN", "program": "dft", "known_error": "On oxides and halides in our tests, it missed measured formation enthalpies by 0.07 eV per atom and volumes by 1% on average. Its competing phases and elements may have used any of our builds. Put on one zero, their energies agreed within 0.13 meV per atom in nine of ten, but about one magnetic run in fifty ended in another state."}, "notes": ["A learned potential took the relaxation's first steps, and DFT finished it. No distortion of lower symmetry was looked for, except any that an order of spins or orbitals brings, so the crystal may be unstable against one.", "The hull is built from a list of measured and predicted phases of these elements, in the same method. Most of those were relaxed by a learned potential and then loosely by DFT, which in a few left the potential's cell as it was.", "In our tests the cohesive energies of 22 transition metals missed by 0.4 eV per atom on average, and a compound carries its elements' errors in proportion.", "The states at the Fermi level are averaged over about 0.1 eV.", "A label such as O1 counts that element's sites, in the structure's order.", "Our list of phases has no other structure of this formula, so none was compared.", "Without a U, r²SCAN can turn an insulating oxide or halide with moments into a metal.", "The calculation leaves out spin–orbit coupling, which is strong on Ru, and can change or remove the moments, and with them the order and any gap.", "r²SCAN can give a metal moments that are too large, or that the real one lacks, and can choose the wrong order."], "values": {"formation_energy_eV_per_atom": -1.858, "energy_above_hull_meV_per_atom": 65, "cohesive_energy_eV_per_atom": 5.02, "band_gap_eV": 0.0, "states_at_fermi_level_per_eV_per_atom": 0.11, "unenhanced_sommerfeld_coefficient_mJ_per_K2_per_mol_of_atoms": 0.27, "density_g_per_cm3": 5.48, "volume_Å3_per_atom": 11.63, "magnetic_order": "ferrimagnetic", "kind_of_order_is_decided_in_this_method": true, "net_moment_μB_per_formula_unit": 2.0, "dimensions_of_bonding": 3, "is_polar": false, "nearest_neighbours_Å": {"Ru–O": 1.95, "Pd–O": 2.06, "Ca–O": 2.27}, "neighbours": {"Ca": "7 O (5 at 2.27 to 2.37 and 2 at 2.81 Å) [2 more O at 3.10 Å]", "Pd": "6 O at 2.06 Å [PdO₆ octahedron, angles 84 to 96°]", "Ru": "6 O (4 at 1.95 and 2 at 1.98 Å) [RuO₆ octahedron]", "O1": "1 Ru at 1.98 Å, 1 Pd at 2.06 Å and 3 Ca (1 at 2.27 and 2 at 2.81 Å)", "O2": "1 Ru at 1.95 Å, 1 Pd at 2.06 Å (Ru–O–Pd 152°) and 2 Ca at 2.35 and 2.37 Å"}, "shortest_distances_of_other_pairs_Å": {"Ca–Ru": 3.27, "Ca–Pd": 3.32, "Ca–Ca": 3.75, "Pd–Ru": 3.85}, "lowest_mixture_of_other_formulas": [{"formula": "Ca4Ru2O9", "space_group": "P2_1/c", "share_of_atoms": 0.5, "formation_energy_eV_per_atom": -2.36, "structure_is_by_analogy": true}, {"formula": "CaPd3O6", "space_group": "Cmmm", "share_of_atoms": 0.25, "formation_energy_eV_per_atom": -1.16, "structure_is_from": "OQMD"}, {"formula": "Ca2Ru2O7", "space_group": "Ima2", "share_of_atoms": 0.183, "formation_energy_eV_per_atom": -1.983, "structure_is_by_analogy": true}, {"formula": "CaPd3O4", "space_group": "Pm-3n", "share_of_atoms": 0.067, "formation_energy_eV_per_atom": -1.348, "structure_is_from": "the Materials Project"}], "energy_above_that_mixture_meV_per_atom": 65}, "structure": {"cell": {"a": 9.406, "b": 5.451, "c": 5.539, "beta": 124.98}, "sites": [["Ca", "4i", 0.2487, 0, 0.7309], ["Pd", "2a", 0, 0, 0], ["Ru", "2d", 0, 0.5, 0.5], ["O", "4i", 0.2573, 0, 0.149], ["O", "8j", 0.0632, 0.2527, 0.3227]], "relaxed_in": "r²SCAN", "before_relaxation": {"source": "a calculated one from the Alexandria database", "space_group": "C2/m", "cell": {"a": 9.519, "b": 5.53, "c": 5.595, "beta": 124.73}, "sites": [["Ca", "4i", 0.2483, 0, 0.7278], ["Pd", "2a", 0, 0, 0], ["Ru", "2d", 0, 0.5, 0.5], ["O", "4i", 0.2593, 0, 0.1466], ["O", "8j", 0.0662, 0.2528, 0.3258]]}}, "notes_on_the_results": {"notes": ["Through its 7 O, Ca shares edges with 4 Ca, 3 Pd and 3 Ru, and corners with 2 Ca, 1 Pd and 1 Ru. Through its 6 O, Pd shares edges with 6 Ca, and corners with 2 Ca and 6 Ru. Through its 6 O, Ru shares edges with 6 Ca, and corners with 2 Ca and 6 Pd.", "The formation energy is relative to fcc Ca, fcc Pd (ferromagnetic in r²SCAN, unlike the real metal; the moments lower that metal by about 10 meV per Pd atom), hcp Ru and O₂ molecules.", "Its electrons could fill whole bands, but these overlap the next by at least 1.28 eV."]}, "run_times": {"relaxation_and_ground_state": ["The learned potential PET-MAD, first guess at the structure, which DFT may not use (10 atoms): 11 s on 4 vCPUs (AMD EPYC).", "r²SCAN single point, 8 runs (10 atoms): from 7 s (162 k-points, light settings) to 19 s (6×6×6 k-mesh, spin-polarised, light settings) on 4 vCPUs (AMD EPYC), summing to 1.9 min.", "r²SCAN single point, 13 runs (spin-polarised): from 8 s (20 atoms, 90 k-points, light settings) to 66 s (40 atoms, 216 k-points) on 16 vCPUs (AMD EPYC), summing to 4.8 min.", "r²SCAN relaxation, 4 runs (spin-polarised): from 16 s (10 atoms, 7×7×7 k-mesh, 5 steps) to 55 s (20 atoms, 196 k-points, 5 steps) on 16 vCPUs (AMD EPYC), summing to 2.5 min.", "r²SCAN single point with band energies, 2 runs (10 atoms, 864 k-points, spin-polarised): 19 s (bands at 16 k-points) and 37 s (bands at 476 k-points) on 16 vCPUs (AMD EPYC).", "Together these used 2.3 vCPU-hours."]}}